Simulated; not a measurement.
{"formula": "Cs3BiSc2Te6", "space_group": "C2/m", "property": "electric field gradients and quadrupole couplings", "method": {"name": "r²SCAN+rVV10", "program": "dft", "known_error": "In our tests on 74 crystals, 83 quadrupole couplings of various elements lay typically 10% from the measured ones, and within 25% four times in five, though small ones can be far off."}, "notes": ["The gradients are for atoms at rest. Vzz is the tensor's principal value of largest size. A coupling is the size of eQVzz/h, for the isotope's tabulated quadrupole moment Q (Stone, IAEA, INDC(NDS)-0833, 2021, and for Bi arXiv:2503.19488). A site's number counts its element's sites in the structure's order. The gradients are calculated with harder PAW data than usual, which can change the gradients at elements other than Bi by about a tenth.", "Spin–orbit coupling is left out, which can move the gradients at and beside Bi and Te. In our tests it moved some heavy elements' by next to nothing, and Bi's in Bi₂Se₃ by over half.", "The remaining notes are on the crystal's structure and ground state.", "Without spin–orbit coupling, the gap in r²SCAN+rVV10 of a compound of Pb, Bi or Po can be far wider than the real one, as it is in PbTe and Bi₂Te₃.", "With spin–orbit coupling a gap in r²SCAN+rVV10 is usually too narrow, so it needn't be nearer the real one than the gap without."], "structure": {"cell": {"a": 7.661, "b": 13.26, "c": 9.145, "beta": 106.19}, "sites": [["Cs", "2a", 0, 0, 0], ["Cs", "4g", 0, 0.3391, 0], ["Bi", "2d", 0, 0.5, 0.5], ["Sc", "4h", 0, 0.1673, 0.5], ["Te", "4i", 0.2115, 0, 0.6834], ["Te", "8j", 0.2367, 0.3253, 0.6859]], "relaxed_in": "r²SCAN+rVV10", "starting_structure": "a calculated one from the Alexandria database"}, "values": {"sites": {"Cs1": {"Vzz_1e21_V_per_m2": -11.6, "asymmetry": 0.11, "isotope": "133Cs", "quadrupole_coupling_size_MHz": 0.965, "highest_NQR_line_MHz": 0.206}, "Cs2": {"Vzz_1e21_V_per_m2": -11.6, "asymmetry": 0.06, "isotope": "133Cs", "quadrupole_coupling_size_MHz": 0.96, "highest_NQR_line_MHz": 0.206}, "Bi": {"Vzz_1e21_V_per_m2": -8.45, "asymmetry": 0.11, "Vzz_axis": "at 56° to its shortest bond (to Te)", "isotope": "209Bi", "quadrupole_coupling_size_MHz": 86.3, "highest_NQR_line_MHz": 14.4}, "Sc": {"Vzz_1e21_V_per_m2": 0.3, "asymmetry": 0.28, "isotope": "45Sc", "quadrupole_coupling_size_MHz": 1.59, "highest_NQR_line_MHz": 0.337}, "Te1": {"Vzz_1e21_V_per_m2": 17.7, "asymmetry": 0.25}, "Te2": {"Vzz_1e21_V_per_m2": 17.6, "asymmetry": 0.2}}}, "ground_state": {"method": "r²SCAN+rVV10", "program": "dft", "energy_above_hull_meV_per_atom": 5, "magnetic_order": "none"}, "notes_on_the_results": {"notes": ["By Löwdin's projections, Bi's p orbital along the axis of Vzz holds 0.85 electrons, and the two across it 0.81 each on average. These counts move charge from anions to cations, so they compare only between sites with like neighbours, and to about 0.03 electron. In our tests an imbalance of under 0.2 electron followed the gradient poorly."]}, "run_times": {"this_property": ["r²SCAN+rVV10 single point with electric field gradients (12 atoms, 100 k-points, 800 eV cutoff): 82 s on 16 vCPUs (Intel Xeon).", "r²SCAN+rVV10 single point (12 atoms, 100 k-points): 26 s on 16 vCPUs (Intel Xeon).", "Together these used 29 vCPU-minutes."]}}